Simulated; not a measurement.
{"formula": "Hf3Sn", "space_group": "P6_3/mmc", "property": "Bader charges", "method": {"name": "r²SCAN, with Bader's analysis of the density", "program": "our DFT code", "known_error": "In our tests on over 100 crystals, our DFT code's and VASP's mean charges of an element differed by 0.01 e in the median, and by about 0.3 e at most, in perchlorates, where our DFT code's match a calculation with all the electrons."}, "notes": ["A Bader charge is not an oxidation state: in a salt it's usually smaller, and in an alloy it also counts how the atoms share the space.", "Our own script averages the atoms' charges, and gives any maximum of the density on a bond between two like atoms of a non-metal or metalloid to those atoms.", "Electrons between the atoms, as in an electride, count as an atom's unless the density has a maximum there.", "The values leave out spin–orbit coupling."], "values": {"mean_charges_e": {"Hf": 0.47, "Sn": -1.4}, "mean_basin_volumes_Å3": {"Hf": 19.5, "Sn": 27.4}}, "structure": {"cell": {"a": 6.248, "c": 5.079}, "sites": [["Hf", "6h", 0.8334, 0.6668, 0.25], ["Sn", "2c", "1/3", "2/3", 0.25]], "relaxed_in": "r²SCAN", "starting_structure": "a calculated one from the Alexandria database"}, "ground_state": {"method": "r²SCAN", "program": "our DFT code", "energy_above_hull_meV_per_atom": 36, "magnetic_order": "none"}, "notes_on_the_results": {"notes": ["The remaining notes are on the crystal's structure and ground state.", "Another structure of this formula, one from the Materials Project in space group I4/mmm, lies 22 meV per atom below the crystal."]}, "run_times": {"this_property": ["Our DFT code, r²SCAN single point with Bader charges (8 atoms, 640 k-points): 45 s on 4 vCPUs (Intel Xeon)."]}}